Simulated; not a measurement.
{"formula": "Ti3Pd2In2", "space_group": "R-3m", "property": "electric field gradients and quadrupole couplings", "method": {"name": "r²SCAN", "program": "our DFT code", "known_error": "In our tests on 74 crystals, none a known magnet or with a U, 83 quadrupole couplings lay typically 10% from the measured ones, but small ones can be far off, and in four salts with nearly degenerate d orbitals Fe's Mössbauer splittings were mostly 1.6 to 3 times too large."}, "notes": ["The gradients are for atoms at rest. Vzz is the tensor's principal value of largest size. A coupling is the size of eQVzz/h, for the isotope's tabulated quadrupole moment Q (Stone, IAEA, INDC(NDS)-0833, 2021). A site's number counts its element's sites in the structure's order.", "Spin–orbit coupling is left out, which can move the gradients at and beside In. In our tests it moved some heavy elements' by next to nothing, and Bi's in Bi₂Se₃ by over half.", "The gradient at Pd is what is left of large parts that cancel. In our repeats of gradients over 0.3 × 10²¹ V/m² that passed our other checks, our DFT code's and VASP's sizes differed by over a quarter at 3 of 36 sites of Pd and 12 of 55 of Pt.", "The gradients are those of the magnetic state, whose order, uneven filling of the orbitals or slight distortion can give a site a gradient or an asymmetry that the structure's symmetry forbids. Where it makes a site's atoms differ, the largest is given. An NQR line leaves out the hyperfine field of that order, which would split it.", "The remaining notes are on the crystal's structure and ground state.", "r²SCAN can give a metal moments that are too large, or that the real one lacks, and can choose the wrong order."], "caution": "Some of these results are doubtful; see the notes after them.", "structure": {"cell": {"a": 4.61, "c": 19.97}, "sites": [["Ti", "3a", 0, 0, 0], ["Ti", "6c", 0, 0, 0.1447], ["Pd", "6c", 0, 0, 0.277], ["In", "6c", 0, 0, 0.4198]], "relaxed_in": "r²SCAN", "starting_structure": "a calculated one from the Alexandria database"}, "values": {"sites": {"Ti1": {"Vzz_1e21_V_per_m2": -3.0, "asymmetry": 0.0, "isotope": "49Ti", "quadrupole_coupling_size_MHz": 17.9, "highest_NQR_line_MHz": 3.84}, "Ti2": {"Vzz_1e21_V_per_m2": -1.22, "asymmetry": 0.0, "isotope": "49Ti", "quadrupole_coupling_size_MHz": 7.26, "highest_NQR_line_MHz": 1.56}, "Pd": {"Vzz_1e21_V_per_m2": 4.83, "asymmetry": 0.0, "isotope": "105Pd", "quadrupole_coupling_size_MHz": 77.1, "highest_NQR_line_MHz": 23.1}, "In": {"Vzz_1e21_V_per_m2": 10.7, "asymmetry": 0.0, "Vzz_axis": "along c (towards a neighbouring Pd)", "isotope": "115In", "quadrupole_coupling_size_MHz": 200, "highest_NQR_line_MHz": 33.4}}}, "ground_state": {"method": "r²SCAN", "program": "our DFT code", "energy_above_hull_meV_per_atom": 16, "magnetic_order": "ferromagnetic", "kind_of_order_is_decided_in_this_method": false}, "notes_on_the_results": {"notes": ["By Löwdin's projections, In's p orbital along the axis of Vzz holds 0.80 electrons, and the two across it 0.96 each on average. These counts move charge from anions to cations, so they compare only between sites with like neighbours, and to about 0.03 electron. In our tests an imbalance of under 0.2 electron followed the gradient poorly.", "At Ti1, Ti2 and Pd, a coarser mesh of k-points may change the gradient by up to a quarter, or by 0.04 × 10²¹ V/m² where it is small.", "The remaining notes are on the crystal's structure and ground state.", "The magnetic order is undecided, since the lowest states are too close to rank with confidence."]}, "run_times": {"this_property": ["Our DFT code, r²SCAN single point with electric field gradients, 2 runs (7 atoms, spin-polarised): 32 s (1,568 k-points) and 73 s (4,000 k-points) on 16 vCPUs (AMD EPYC).", "Our DFT code, r²SCAN single point (7 atoms, 864 k-points, spin-polarised): 59 s on 4 vCPUs (AMD EPYC).", "Together these used 32 vCPU-minutes."]}}